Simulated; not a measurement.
{"series": "A molecule parts over two of the surface's atoms (the etchant: HF; the proton's relay: none; the cation's halogens: F₂; the atoms to which its halves are drawn: a cation and O)", "what_changes": "the surface and its site", "about": "These values are gathered from the members' own records, and the series may have further members that aren't given here. A pair of members is compared in the methods that have both. The methods disagree on it if two put it in opposite orders, each by more than any stated margin, and it's otherwise too close to tell if one is within that margin. Signs are counted likewise. A percentage is null where the mean size is within the margin. Agreement between methods doesn't show that they're right.", "quantities": [{"quantity": "the largest rise on the whole way from the reactants to the products, any desorption included, in eV", "methods_and_checks": ["Plane-wave PAW DFT on slabs in the DFT code, with no zero-point terms. A learned potential proposed the structures, r²SCAN+rVV10 converged them, and any other method is a single point on those. This sort of step hasn't been checked against measurements. Where 17 saddles from the same search were set against experiments, mostly for small molecules on silicon and metals, r²SCAN+rVV10's energy from the gas was off by 0.38 eV on average (70% of their mean size), and too low in 16. RPBE has no dispersion term, so can put a state that dispersion binds, as it does a large adsorbed molecule, far too high. The methods' agreement is therefore also counted without it."], "members": [{"member": "fluorinated monoclinic HfO₂(001), with 7.6 bridging F per nm²; site 1, Hf and O", "note": "No saddle was found. Its own record lists a doubt.", "r²SCAN+rVV10": 0.0}, {"member": "fluorinated monoclinic ZrO₂(001), with 7.5 bridging F per nm²; site 1, Zr and O", "note": "No saddle was found.", "r²SCAN+rVV10": 0.0}, {"member": "fluorinated rutile TiO₂(110), with 5.2 terminal F and 5.2 bridging F per nm²; site 2, Ti and O", "note": "Its own record lists a doubt. Its path leads to *TiF₂–F + H (on 1 O), in a form 1.49 eV above the lowest product found in r²SCAN+rVV10. The barrier to that one wasn't calculated.", "r²SCAN+rVV10": 1.09, "HSE06-D3(BJ)": 1.22, "rev-vdW-DF2": 1.18, "RPBE": 1.62, "ωB97M-V": 1.27}, {"member": "fluorinated wurtzite ZnO(10-10), with 11.9 F per nm²; site 1, Zn and O", "note": "A path with no barrier was found. The rise from the adsorbed complex is unknown."}]}, {"quantity": "the reaction energy, in eV", "methods_and_checks": ["Plane-wave PAW DFT on slabs in the DFT code, with no zero-point terms. A learned potential proposed the structures, r²SCAN+rVV10 converged them, and any other method is a single point on those. This sort of step hasn't been checked against measurements. Where 17 saddles from the same search were set against experiments, mostly for small molecules on silicon and metals, r²SCAN+rVV10's energy from the gas was off by 0.38 eV on average (70% of their mean size), and too low in 16. RPBE has no dispersion term, so can put a state that dispersion binds, as it does a large adsorbed molecule, far too high. The methods' agreement is therefore also counted without it."], "members": [{"member": "fluorinated monoclinic HfO₂(001), with 7.6 bridging F per nm²; site 1, Hf and O", "note": "Its own record lists a doubt. Its path ends as *HfF₂–F + H (on 1 O).", "r²SCAN+rVV10": -1.67, "HSE06-D3(BJ)": -1.54, "rev-vdW-DF2": -1.43, "RPBE": -0.99, "ωB97M-V": -1.66}, {"member": "fluorinated monoclinic ZrO₂(001), with 7.5 bridging F per nm²; site 1, Zr and O", "note": "Its path ends as *ZrF₂–F + H (on 1 O).", "r²SCAN+rVV10": -1.52, "HSE06-D3(BJ)": -1.41, "rev-vdW-DF2": -1.31, "RPBE": -0.86, "ωB97M-V": -1.53}, {"member": "fluorinated rutile TiO₂(110), with 5.2 terminal F and 5.2 bridging F per nm²; site 2, Ti and O", "note": "Its own record lists a doubt. Its path ends as *TiF₂–F + H (on 1 O). It's to the lowest product found, which is at another bond or site than the path. The path's own is +0.43 eV in r²SCAN+rVV10. The lowest product also has Ti103–F127 and Ti103–F130 formed, and O92–Ti103, O94–Ti103 and Ti103–O116 parted, which its energy includes. In the lowest product H134 lies 2.8 Å under Ti103, where it may not get directly from the gas.", "r²SCAN+rVV10": -1.06, "HSE06-D3(BJ)": -0.82, "rev-vdW-DF2": -1.06, "RPBE": -1.22, "ωB97M-V": -1.05}, {"member": "fluorinated wurtzite ZnO(10-10), with 11.9 F per nm²; site 1, Zn and O", "note": "Its own record lists a doubt. Its path ends as *ZnF₂–F + H (on 1 O). It's to the lowest product found, which is at another bond or site than the path. The path's own is -0.92 eV in r²SCAN+rVV10. The lowest product also has O125–Zn136 formed, and O117–Zn133 parted, which its energy includes. In the lowest product F145 lies 2.0 Å under Zn133, where it may not get directly from the gas. r²SCAN+rVV10 chose that product, and in RPBE the record's other one is lower. The lowest product found is another form of *ZnF₂–F + H (on 1 O). ", "r²SCAN+rVV10": -1.35, "HSE06-D3(BJ)": -1.06, "rev-vdW-DF2": -0.96, "RPBE": -0.35, "ωB97M-V": -1.32}], "agreement": {"margin": 0.03, "all methods but RPBE": {"on_each_member's_sign": {"agree": 4, "disagree": 0}, "on_each_pair's_order": {"agree": 5, "disagree": 1}}, "all methods": {"on_each_member's_sign": {"agree": 4, "disagree": 0}, "on_each_pair's_order": {"agree": 3, "disagree": 3}}, "HSE06-D3(BJ) against r²SCAN+rVV10": {"on_each_member's_sign": {"agree": 4, "disagree": 0}, "on_each_pair's_order": {"agree": 6, "disagree": 0}, "mean_difference": 0.193, "mean_absolute_difference_as_percent_of_the_mean_size": 13.8, "mean_absolute_difference_in_changes_between_members_as_percent_of_their_mean_size": 32.5}, "rev-vdW-DF2 against r²SCAN+rVV10": {"on_each_member's_sign": {"agree": 4, "disagree": 0}, "on_each_pair's_order": {"agree": 5, "disagree": 1}, "mean_difference": 0.21, "mean_absolute_difference_as_percent_of_the_mean_size": 15.0, "mean_absolute_difference_in_changes_between_members_as_percent_of_their_mean_size": 60.0}, "ωB97M-V against r²SCAN+rVV10": {"on_each_member's_sign": {"agree": 4, "disagree": 0}, "on_each_pair's_order": {"agree": 6, "disagree": 0}, "mean_difference": 0.01, "mean_absolute_difference_as_percent_of_the_mean_size": 1.1, "mean_absolute_difference_in_changes_between_members_as_percent_of_their_mean_size": 6.0}, "RPBE against r²SCAN+rVV10": {"on_each_member's_sign": {"agree": 4, "disagree": 0}, "on_each_pair's_order": {"agree": 3, "disagree": 3}, "mean_difference": 0.545, "mean_absolute_difference_as_percent_of_the_mean_size": 44.6, "mean_absolute_difference_in_changes_between_members_as_percent_of_their_mean_size": 175.0}}}, {"quantity": "the adsorption energy, in eV", "methods_and_checks": ["Plane-wave PAW DFT on slabs in the DFT code, with no zero-point terms. A learned potential proposed the structures, r²SCAN+rVV10 converged them, and any other method is a single point on those. This sort of step hasn't been checked against measurements. Where 17 saddles from the same search were set against experiments, mostly for small molecules on silicon and metals, r²SCAN+rVV10's energy from the gas was off by 0.38 eV on average (70% of their mean size), and too low in 16. RPBE has no dispersion term, so can put a state that dispersion binds, as it does a large adsorbed molecule, far too high. The methods' agreement is therefore also counted without it."], "members": [{"member": "fluorinated rutile TiO₂(110), with 5.2 terminal F and 5.2 bridging F per nm²; site 2, Ti and O", "note": "Its own record lists a doubt.", "r²SCAN+rVV10": -0.3, "HSE06-D3(BJ)": -0.24, "rev-vdW-DF2": -0.2, "RPBE": 0.05, "ωB97M-V": -0.25}, {"member": "fluorinated wurtzite ZnO(10-10), with 11.9 F per nm²; site 1, Zn and O", "note": "Its own record lists a doubt.", "r²SCAN+rVV10": -0.62, "HSE06-D3(BJ)": -0.43, "rev-vdW-DF2": -0.41, "RPBE": 0.06, "ωB97M-V": -0.54}], "agreement": {"margin": 0.03, "all methods but RPBE": {"on_each_member's_sign": {"agree": 2, "disagree": 0}, "on_each_pair's_order": {"agree": 1, "disagree": 0}}, "all methods": {"on_each_member's_sign": {"agree": 0, "disagree": 2}, "on_each_pair's_order": {"agree": 0, "disagree": 0, "too_close_to_tell": 1}}, "HSE06-D3(BJ) against r²SCAN+rVV10": {"on_each_member's_sign": {"agree": 2, "disagree": 0}, "on_each_pair's_order": {"agree": 1, "disagree": 0}, "mean_difference": 0.125, "mean_absolute_difference_as_percent_of_the_mean_size": 27.2, "mean_absolute_difference_in_changes_between_members_as_percent_of_their_mean_size": 40.6}, "rev-vdW-DF2 against r²SCAN+rVV10": {"on_each_member's_sign": {"agree": 2, "disagree": 0}, "on_each_pair's_order": {"agree": 1, "disagree": 0}, "mean_difference": 0.155, "mean_absolute_difference_as_percent_of_the_mean_size": 33.7, "mean_absolute_difference_in_changes_between_members_as_percent_of_their_mean_size": 34.4}, "ωB97M-V against r²SCAN+rVV10": {"on_each_member's_sign": {"agree": 2, "disagree": 0}, "on_each_pair's_order": {"agree": 1, "disagree": 0}, "mean_difference": 0.065, "mean_absolute_difference_as_percent_of_the_mean_size": 14.1, "mean_absolute_difference_in_changes_between_members_as_percent_of_their_mean_size": 9.4}, "RPBE against r²SCAN+rVV10": {"on_each_member's_sign": {"agree": 0, "disagree": 2}, "on_each_pair's_order": {"agree": 0, "disagree": 0, "too_close_to_tell": 1}, "mean_difference": 0.515, "mean_absolute_difference_as_percent_of_the_mean_size": 112.0, "mean_absolute_difference_in_changes_between_members_as_percent_of_their_mean_size": 103.1}}}]}